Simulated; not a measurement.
{"formula": "CaYPdGa", "space_group": "Amm2", "property": "optical response and colour of a metal", "method": {"name": "r²SCAN", "program": "dft", "known_error": "In our tests on 21 metals, its reflectance near 633 nm missed the measured one by 4 percentage points in the median, but by 19 to 28 in copper, TiN and AuAl₂, and in an earlier test by 38 in VN."}, "notes": ["The spectrum is that of independent particles, without local fields or spin–orbit coupling. The free electrons' damping isn't calculated, but taken as 0.1 eV. The transitions between bands are smeared by 0.1 eV, and their lifetimes, which would smooth peaks and dips, are left out.", "A reflectance is a flat surface's at normal incidence, and the colour is that of its mirror reflection in daylight. They and ε are means over polarisations. The film is free-standing and has that mean ε, and the sunlight is AM1.5G. The sphere is far smaller than the wavelength, and a value for a range is a mean over photon energy.", "The lowest plasmon is taken as the first energy at which ε₁ rises through zero with an ε₂ under 2, or under 5 if that zero is sharp. The strongest peak of energy loss can lie far higher. Over 8 eV ε₁ often grazes zero, so the plasmon can be many eV wide, and another zero could have counted. Its energy hasn't been tested against measurement."], "values": {"unscreened_plasma_energy_of_free_electrons_eV": 3.57, "least_unscreened_plasma_energy_over_polarisations_eV": 3.16, "polarisation_of_plasmon_and_onset": "along b", "lowest_plasmon_eV": 11.82, "interband_onset_eV": null, "reflectance_percent": {"450 nm": 53, "550 nm": 60, "633 nm": 61, "650 nm": 62}, "permittivity_at_633_nm": {"ε1": -7.4, "ε2": 13}, "interband_ε2": {"0.5 eV": 61, "0.75 eV": 47, "1 eV": 41, "1.25 eV": 30, "1.5 eV": 18, "2 eV": 12, "3 eV": 5.7, "5 eV": 5.9}, "plasmonic_quality_−ε1/ε2_at_633_nm": 0.57, "colour_CIELAB": {"L*": 81, "a*": -3, "b*": 6, "C*": 6}, "sunlight_absorbed_by_an_opaque_piece_percent": 38, "daylight_through_a_10_nm_film_percent": 34, "width_of_hyperbolic_range_eV": 0.0, "absorption_of_a_small_sphere_in_water_um2_per_um3": {"400 to 700 nm": 30, "700 to 1350 nm": 5.7}, "mean_interband_ε2_from_800_to_2500_nm": 38}, "structure": {"cell": {"a": 4.416, "b": 3.872, "c": 11.087}, "sites": [["Ca", "2a", 0, 0, 0], ["Y", "2b", 0.5, 0, 0.2866], ["Pd", "2a", 0, 0, 0.7164], ["Ga", "2b", 0.5, 0, 0.5758]], "relaxed_in": "r²SCAN", "starting_structure": "a calculated one from the Alexandria database"}, "ground_state": {"method": "r²SCAN", "program": "dft", "energy_above_hull_meV_per_atom": 89, "magnetic_order": "none"}, "notes_on_the_results": {"notes": ["The free electrons' plasma energy is 3.57 eV (3.7 along a, 3.8 along b and 3.2 along c). The plasmon is given for light polarised along b, where the crystal conducts best. That polarisation's ε₁ first rises through zero at 6.23 eV, but with an ε₂ of 2.7 that is too damped to count as a plasmon. With such a loss a zero counts only if its width is under a fifth of its energy, and this one's width is 3.06 eV. The lowest zero that is sharp, or has little loss, is the plasmon at 11.82 eV.", "Up to 8 eV, the mean ε₂ of the transitions between bands has a local peak of 6.4 at 3.9 eV. For light polarised along b, the ε₂ of the transitions between bands is already over 1 at 0.3 eV, the lowest energy that is looked at, so no onset is given. A clear window, in which it stays under 1 just above the plasmon, is looked for only where the plasmon lies under 5 eV.", "At 633 nm, by axis, ε is −11 + 11i along a, −4.1 + 14i along b and −7.4 + 14i along c. Depending on the polarisation, it reflects 69% along a, 54% along b and 61% along c, a contrast of 14 points by the unrounded values.", "Between 0.5 and 5 eV, a small sphere of it in water absorbs with its most prominent peak at 3.12 eV, where its cross-section for each volume is 59 μm² per μm³ and ε is −2.1 + 4.7i for the polarisation that absorbs most. By 5 eV that cross-section has risen further, to 74. The sphere's plasmon needs ε₁ near −3.5 and a small ε₂.", "From 3.20 eV to 4.00 eV, ε₁ is negative for one polarisation and positive for another, and that is the widest of several such stretches. But to count as hyperbolic it has to be larger in size than ε₂ in both, and no such range is 0.05 eV wide. Within that stretch it comes nearest at 3.40 eV, where ε is 0.84 + 5.3i along a, −2.4 + 5.5i along b and 2.0 + 4.7i along c."]}, "run_times": {"this_property": ["r²SCAN single point with independent-particle optics (4 atoms, 648 k-points, 324-point k-mesh for the optics, 70 bands, k·p interpolation between the k-points): 41 s on 4 vCPUs (AMD EPYC)."]}}